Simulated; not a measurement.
{"formula": "CaNi3(CO3)4", "space_group": "R32", "property": "effective masses", "method": {"name": "r²SCAN+U without spin–orbit coupling or phonons, as the bare bands' conductivity masses, averaged over each edge's carriers at 300 K", "program": "The DFT code and BoltzTraP2 26.3.1"}, "notes": ["A carrier's mass is the harmonic mean over directions.", "The distance to the next band is the least at one k-point, among the states within 0.1 eV of the edge.", "The masses are averaged over magnetic domains.", "A density-of-states mass is that of one band with both spins which would hold as many carriers.", "The moments are held in their order, which a real crystal may have lost at 300 K. Another order, even of nearly the same energy, can halve or double a heavy mass.", "These masses can depend strongly on the U, and with the same U two codes differed by a quarter in one of our tests. Real carriers in such a crystal may hop as small polarons, which are left out.", "Coordinates of k are in the reciprocal axes of the conventional cell.", "The remaining notes are on the crystal's structure and ground state.", "In our tests on oxides of divalent Mn or Ni, the gap in r²SCAN with a U was mostly too narrow, by up to 1.8 eV.", "r²SCAN+U can choose the wrong magnetic order, or give one to a crystal that really has none."], "caution": "Some of these results are doubtful; see the notes after them.", "structure": {"cell": {"a": 9.466, "c": 7.713}, "sites": [["Ca", "3a", 0, 0, 0], ["Ni", "9d", 0.5435, 0, 0], ["C", "3b", 0, 0, 0.5], ["C", "9e", 0.4547, 0, 0.5], ["O", "9e", 0.5913, 0, 0.5], ["O", "9e", 0.8643, 0, 0.5], ["O", "18f", 0.0109, 0.2078, 0.1823]], "relaxed_in": "r²SCAN+U (U = 2.4 eV on Ni)", "starting_structure": "a calculated one from the Open Quantum Materials Database"}, "values": {"electron_mass_mₑ": 6.9, "electron_masses_by_direction_mₑ": {"in the ab plane": 5.6, "along c": 13}, "electron_density_of_states_mass_mₑ": 5.9, "effective_density_of_conduction_states_at_300_K_per_cm3": 3.6e+20, "conduction_bottom_at": "zone-boundary point k = (0, 1, 0.5)", "distance_to_the_next_conduction_band_of_its_spin_eV": 0.02, "distance_to_the_conduction_bottom_of_the_other_spin_eV": 0.17, "hole_mass_mₑ": 2.7, "hole_masses_by_direction_mₑ": {"in the ab plane": 2.1, "along c": 5.7}, "hole_density_of_states_mass_mₑ": 2.1, "effective_density_of_valence_states_at_300_K_per_cm3": 7.9e+19, "valence_top_at": "zone-boundary point k = (0.5, 0.5, 0)", "distance_to_the_next_valence_band_of_its_spin_eV": 0.09, "distance_to_the_valence_top_of_the_other_spin_eV": 0.21}, "ground_state": {"method": "r²SCAN+U", "program": "dft", "energy_above_hull_meV_per_atom": 22, "magnetic_order": "ferrimagnetic", "kind_of_order_is_decided_in_this_method": false}, "notes_on_the_results": {"notes": ["The remaining notes are on the crystal's structure and ground state.", "The magnetic order is undecided, since the lowest states are too close to rank with confidence.", "The gap depends on the order: in r²SCAN+U and on the same k-points, another state, with opposed spins and no net moment, has a gap that is 0.20 eV wider."], "on_the_method": {"known_error": "We have no test on magnets or on bands as narrow as its electrons', whose masses depend strongly on the functional and the U, and whose real carriers often hop as small polarons."}}, "run_times": {"this_property": ["r²SCAN+U single point with band energies, 5 runs (20 atoms, 6×6×6 k-mesh, spin-polarised): from 43 s (bands at 100 k-points) to 70 s (bands at 320 k-points) on 16 vCPUs (AMD EPYC), summing to 4.8 min.", "BoltzTraP2, band interpolation and Boltzmann transport (20 atoms, 11 bands, 472 irreducible k-points): 10 s on 4 vCPUs (Intel Xeon).", "Together these used 77 vCPU-minutes."]}}